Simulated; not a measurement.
{"formula": "CaFe2F10", "space_group": "Pc", "property": "refractive index and optical absorption", "method": {"name": "r²SCAN+U by independent particles, moved to HSE06's gap, without excitons, local fields, phonons or spin–orbit coupling", "program": "dft", "known_error": "We have no test on magnets, and in our tests on 54 other crystals with direct gaps over 1.2 eV, it missed the refractive index measured below the gap by 3% on average."}, "notes": ["The onsets share the error of HSE06's gap. In our tests on 44 magnetic insulators of 3d metals, HSE06 missed the measured gap, mostly an edge of absorption, by 0.7 eV on average, and was usually too wide.", "Coordinates of k are in the reciprocal axes of the conventional cell.", "The remaining notes are on the crystal's structure and ground state.", "In our tests on five chlorides and bromides, the gap in r²SCAN with a U was up to 1.5 eV too narrow. We have tested no fluoride, whose gap may be several eV too narrow.", "r²SCAN+U can choose the wrong magnetic order, or give one to a crystal that really has none."], "caution": "Some of these results are doubtful; see the notes after them.", "values": {"refractive_index_at_long_wavelengths": 1.64, "electronic_permittivity": 2.67, "refractive_index_at_589_nm": 1.68, "refractive_index_at_589_nm_by_polarisation": {"along c": 1.56, "along b": 1.73, "perpendicular to the bc plane": 1.75}, "birefringence_at_long_wavelengths": 0.165, "birefringence_at_589_nm": 0.184, "abbe_number": 17, "onset_of_direct_absorption_at_1_per_μm_eV": 3.11, "onset_above_band_gap_eV": 0.2, "onset_of_direct_absorption_at_10_per_μm_eV": 4.48, "direct_absorption_at_589_nm_per_μm": 0, "efficiency_of_an_ideal_solar_cell_0.5_μm_thick_by_direct_absorption_percent": 2.1}, "structure": {"cell": {"a": 5.332, "b": 9.902, "c": 7.626, "beta": 111.4}, "sites": [["Ca", "2a", 0, 0.2354, 0], ["Fe", "2a", 0.3495, 0.0082, 0.3514], ["Fe", "2a", 0.5781, 0.498, 0.6271], ["F", "2a", 0.0707, 0.1236, 0.2931], ["F", "2a", 0.119, 0.1272, 0.7597], ["F", "2a", 0.2952, 0.4019, 0.5893], ["F", "2a", 0.3278, 0.0545, 0.092], ["F", "2a", 0.3734, 0.3537, 0.0296], ["F", "2a", 0.5686, 0.1378, 0.4524], ["F", "2a", 0.5816, 0.4496, 0.3788], ["F", "2a", 0.628, 0.1045, 0.8846], ["F", "2a", 0.7944, 0.3586, 0.7378], ["F", "2a", 0.8687, 0.3984, 0.1611]], "relaxed_in": "r²SCAN+U (U = 2.5 eV on Fe)", "starting_structure": "a calculated one from the Materials Project"}, "ground_state": {"method": "r²SCAN+U", "program": "dft", "energy_above_hull_meV_per_atom": 8, "magnetic_order": "antiferromagnetic"}, "notes_on_the_results": {"notes": ["Every transition is moved up by 1.47 eV, which makes the least direct gap 2.94 eV, as in HSE06. The band gap in HSE06 is 2.91 eV, and without phonons nothing is absorbed between the two.", "The transition across r²SCAN+U's least direct gap, at the zone-boundary point k = (0.5, 0, −0.5), is forbidden or nearly so: its Kane energy 2|p|²/m is under 0.01 eV. The first transition at that point whose mean Kane energy is 1 eV or more lies 2.67 eV higher.", "Some polarisation reaches 1 per μm at 3.05 eV, but from 3.29 to 3.54 eV none does, and only at 3.90 eV do they all. The first polarisation lies at 35° from c and the last nearly perpendicular to the ab plane, 21° apart. In between, the strongest absorption falls back to 0.00 per μm, at 3.40 eV.", "Up to 10 eV, the mean ε₂, smoothed, has peaks of 1.8 at 4.7 eV, 6.6 at 6.1 eV, 0.67 at 8.0 eV and 3.0 at 8.8 eV.", "Sunlight (AM1.5G) offers 2.4 mA/cm² above the band gap of 2.91 eV, of which a film 500 nm thick on a mirror, with no reflection at its front, absorbs 0.9. With only the radiative loss of a perfect absorber with that gap, a film's efficiency would be 2.1%. That is as uncertain as the absorption near the edge.", "The shift exceeds the gap that it corrects, so the strength of the absorption near the edge is uncertain. Where that absorption is strong, the index is uncertain too, even at long wavelengths. In a magnet one shift for all transitions is crude, and those within an ion's own shell, which colour many such crystals, are missing.", "A weaker band lies below the main absorption, and the onset at 1 per μm may be either's."]}, "run_times": {"this_property": ["HSE06 single point with band energies (26 atoms, 24 k-points, bands at 6 k-points, spin-polarised): 2.9 min on 16 vCPUs (AMD EPYC).", "r²SCAN+U single point with independent-particle optics, 2 runs (26 atoms, 108 k-points, spin-polarised): 3.3 min (1 k-point for the optics, 64 empty bands) and 35 min (110 empty bands) on 16 vCPUs (AMD EPYC).", "Together these used 11 vCPU-hours."]}}